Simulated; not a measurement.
{"formula": "Ba2N2S", "space_group": "C2/c", "property": "Bader charges", "method": {"name": "r²SCAN+rVV10, with Bader's analysis of the density", "program": "our DFT code", "known_error": "In our tests on over 100 crystals, our DFT code's and VASP's mean charges of an element differed by 0.01 e in the median, and by about 0.3 e at most, in perchlorates, where our DFT code's match a calculation with all the electrons."}, "notes": ["A Bader charge is not an oxidation state: in a salt it's usually smaller, and in an alloy it also counts how the atoms share the space.", "Our own script averages the atoms' charges, and gives any maximum of the density on a bond between two like atoms of a non-metal or metalloid to those atoms.", "The remaining notes are on the crystal's structure and ground state.", "r²SCAN+rVV10 can choose the wrong magnetic order, or give one to a crystal that really has none."], "caution": "The crystal's structure or ground state is in some doubt; see the notes after the results.", "structure": {"cell": {"a": 14.892, "b": 4.409, "c": 7.55, "beta": 102.65}, "sites": [["Ba", "8f", 0.129, 0.2136, 0.137], ["N", "8f", 0.2275, 0.3522, 0.5248], ["S", "4e", 0, 0.7184, 0.25]], "relaxed_in": "r²SCAN+rVV10", "starting_structure": "a calculated one from the Alexandria database"}, "values": {"mean_charges_e": {"Ba": 1.43, "N": -0.7, "S": -1.46}, "mean_basin_volumes_Å3": {"Ba": 26.7, "N": 16.2, "S": 35.1}}, "ground_state": {"method": "r²SCAN+rVV10", "program": "our DFT code", "energy_above_hull_meV_per_atom": 32, "magnetic_order": "antiferromagnetic"}, "notes_on_the_results": {"notes": ["The remaining notes are on the crystal's structure and ground state.", "In its magnetic order, a distortion shifts atoms by up to 0.01 Å, which is averaged out in the structure that is given.", "Where a spin is spread over several atoms, as here, the gap in r²SCAN+rVV10 was typically about half of HSE06's in our tests."]}, "run_times": {"this_property": ["Our DFT code, r²SCAN+rVV10 single point with Bader charges (20 atoms, 96 k-points, spin-polarised): 82 s on 16 vCPUs (AMD EPYC)."]}}